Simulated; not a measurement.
{"formula": "MgHg4S5", "space_group": "I-4m2", "property": "lattice thermal conductivity", "of": {"temperature_K": 600}, "method": {"name": "the phonons' Boltzmann equation with three-phonon, four-phonon and isotope scattering, and wave-like tunnelling between branches, on forces from r²SCAN+rVV10", "program": "The DFT code, phono3py 4.13 and FourPhonon 1.3, with our own scripts for the force constants", "known_error": "In our tests near 300 K, some in PBEsol, crystals that were too anharmonic for this method or had imaginary modes came out at 0.3 to 4 times the measured value."}, "notes": ["Mg and Hg are ordered here on sites with like surroundings, over which a real sample may mix them at random. The conductivity is the ordered model's. Scattering by disorder is left out, so the disordered alloy's may be several times lower, above all where it mixes unlike masses.", "An element's sites are numbered in the order in which the structure lists them.", "Wavevectors q are in the reciprocal axes of the conventional cell.", "The values leave out spin–orbit coupling."], "caution": "Some of these results are doubtful; see the notes after them.", "structure": {"cell": {"a": 4.144, "c": 29.047}, "sites": [["Mg", "2a", 0, 0, 0], ["Hg", "4e", 0, 0, 0.1988], ["Hg", "4e", 0, 0, 0.4037], ["S", "2c", 0, 0.5, 0.25], ["S", "4f", 0, 0.5, 0.0448], ["S", "4f", 0, 0.5, 0.6476]], "relaxed_in": "r²SCAN+rVV10", "starting_structure": "a calculated one, made by putting other elements into a structure from the Materials Project or the Crystallography Open Database and relaxing it with the learned potential PET-OMat"}, "values": {"conductivity_W_per_m_K": null}, "ground_state": {"method": "r²SCAN+rVV10", "program": "dft", "energy_above_hull_meV_per_atom": 50, "magnetic_order": "none"}, "notes_on_the_results": {"notes": ["The conductivity isn't settled, since in displacements as large as thermal motion's at 600 K the cubic forces are 38.0% of the harmonic ones, and we trust force constants of the lattice at rest only up to 30%. The fitted force constants give no imaginary phonon.", "Its phonons' widths are on average 36.2% of their frequencies, counting none as over 100%, where we trust this perturbation theory only up to 8%. Without four-phonon scattering, whose calculated rates are unsure once they are so high, the mean width would be 11.0%. The solution itself came to 0.47 W/(m K), as a mean over directions. That and the figures below may be far off, and count as no values. In our tests, crystals that were too anharmonic mostly came out at 0.4 to 0.9 times their measured conductivities, but CuI at 4 times. The force constants were fitted to the forces in 128 randomly displaced supercells, with Born charges found by perturbation theory with r²SCAN.", "By direction, the solution came to 0.54 W/(m K) in the plane of a and b, and 0.32 along c.", "The heat capacity is 1.63 MJ/(m³ K). In displacements as large as classical thermal motion's, the cubic forces are 38% of the harmonic ones. The strongest bonds set that figure, which says little of a loosely held atom. Over all the modes, most of which carry little heat, the phonons' widths are on average 36.2% of their frequencies, and would be 11.0% without four-phonon scattering. Four-phonon collisions make 49% of the scattering of those that carry the heat.", "Half of the heat is carried by phonons below 105 cm⁻¹, and nine tenths below 249, in a spectrum that reaches 368 and whose widest gap runs from 291 to 315. Half is carried by free paths of over 1.5 nm, in modes that hold 2.5% of the heat capacity. Half is carried by phonons that are faster than 1.8 km/s, and half by those that live longer than 0.65 ps. These medians follow whichever modes still carry the heat, so more scattering can raise them.", "By frequency, in steps of 50 cm⁻¹ from zero, the shares of the heat are 26, 18, 33, 9, 5, 2 and 7%, with 1% above 350. By branch, counted from the lowest at each wavevector, the first 6 carry 7, 6, 0, 1, 1 and 1%, and the other 24 together 84%.", "These are the 8 modes with the largest shares of the heat on this mesh of 1,014 wavevectors, each with its number of equivalent wavevectors, its frequency, speed and lifetime, and their joint share: branch 1 at q = (1/13, 0, 1/3), ×8, 9 cm⁻¹, 1.5 km/s, 8.1 ps, 2.1%; branch 9 at q = (1/13, 1/13, 1/3), ×8, 31 cm⁻¹, 2.6 km/s, 2.9 ps, 2.0%; branch 2 at q = (1/13, 0, 2/3), ×8, 13 cm⁻¹, 1.7 km/s, 7.1 ps, 1.7%; branch 1 at q = (0, 0, 1/3), ×2, 6 cm⁻¹, 1.5 km/s, 32 ps, 1.4%; branch 2 at q = (0, 0, 1/3), ×2, 6 cm⁻¹, 1.5 km/s, 32 ps, 1.4%; branch 9 at q = (1/13, 1/13, 0), ×4, 28 cm⁻¹, 2.6 km/s, 3.6 ps, 1.4%; branch 9 at q = (1/13, 0, 1/3), ×8, 28 cm⁻¹, 3.0 km/s, 1.3 ps, 1.3%; branch 13 at q = (5/13, 2/13, 2/3), ×16, 106 cm⁻¹, 3.1 km/s, 0.84 ps, 1.2%. The modes nearest Γ also stand for the longer waves that the mesh misses, so their shares, and those of the lowest frequencies, depend on the mesh. The four-phonon rates are sampled at random, so the lifetime and share of a mode that is scattered mostly that way can be far off.", "It would be 104% higher without four-phonon scattering, the same with one isotope of each element, and the same by relaxation times, which treat every collision as resisting the flow. The rise without four-phonon scattering is more than those collisions' share suggests, partly since it rests on modes with little other scattering, which are sampled coarsely. Tunnelling between modes gives 58% of it, or 0.27 W/(m K), which is left out of the shares of the heat above. In grains of 100 nm, whose walls scatter every phonon, it is 0.46 W/(m K), or 98% as much. Of the heat in those grains, tunnelling aside, half is carried below 106 cm⁻¹ and nine tenths below 252, and the lowest three branches carry 11%. With the bulk crystal's tunnelling, the conductivity within such a grain is 0.54 W/(m K) along a, 0.54 along b and 0.31 along c. Tunnelling isn't calculated again for the mean values without four-phonon scattering, with one isotope of each element and in grains, but is held at 0.27 W/(m K).", "By the fitted force constants, the lowest optical mode at Γ is 15 cm⁻¹, moving the atoms mostly perpendicular to c, with 94% of its kinetic energy on Hg (76% on Hg1 and 18% on Hg2); and the lowest mode of the waves that double the cell, at the zone-boundary point q = (0, 0, 1), is 15 cm⁻¹, moving the atoms mostly perpendicular to c, with 90% of its kinetic energy on Hg (57% on Hg1 and 33% on Hg2) and 10% on S. Under 40 cm⁻¹ the fit can be off by tens of cm⁻¹, and can hide a weak instability.", "At 600 K its phonons are strongly damped. Heat then also shifts their frequencies, which is left out, and can change the value by a third or more.", "Its harmonic spectrum, by frozen waves, leaves it unsettled whether any mode is imaginary.", "The remaining notes are on the crystal's structure and ground state.", "In r²SCAN+rVV10, a gap as narrow as this crystal's is often half the real one, or less."]}, "run_times": {"this_property": ["Drawing of randomly displaced supercells: 1 s on 4 vCPUs (AMD EPYC).", "r²SCAN+rVV10 single point, 132 runs: from 15 s (30 atoms, 24 k-points) to 1.8 min (40 atoms, 30 k-points) on 16 vCPUs, summing to 70 min.", "r²SCAN DFPT permittivity and Born charges with their ground state (10 atoms, 243 k-points, further k-points of its own for the field's response): 5 s on one H100 GPU.", "phono3py and FourPhonon, phonon Boltzmann transport with three-phonon scattering and randomly sampled four-phonon processes, after a fit of force constants to given forces (10 atoms, 1,014 three-phonon q-points): 5.3 min on 16 vCPUs (AMD EPYC).", "Together these used 20 vCPU-hours and 5 s of an H100."]}}